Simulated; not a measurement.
{"series": "A film of a polar (Pca2₁) fluorite-type crystal (001), 8 cation planes thick, at the polar bulk's lattice, between Nb-ended NbN(111) electrodes", "what_changes": "the film", "about": "These values are gathered from the members' own records, and the series may have further members that aren't given here. A pair of members is compared in the methods that have both. The methods disagree on it if two put it in opposite orders, each by more than any stated margin, and it's otherwise too close to tell if one is within that margin. Signs are counted likewise. A percentage is null where the mean size is within the margin. Agreement between methods doesn't show that they're right.", "quantities": [{"quantity": "the electron barrier at the top electrode, with the polarisation pointing towards it, with HSE06's band edges, in eV", "methods_and_checks": ["Each is a shorted, periodic stack at 0 K, relaxed in r²SCAN+rVV10 in VASP from one domain, with interfaces that the learned potential PET-MAD proposed. The other methods are single points on that structure. The electrodes are strained onto the film, by amounts and in cells that can differ between members. An alloy is one ordered arrangement. A stack with an electrode of pure Fe, Co or Ni has collinear spin, and any other has no spin, even if it's magnetic. A barrier is the distance from the Fermi level to the film's band edge, extrapolated to its outermost cations along the straight line of the electrostatic potential at its middle's atoms, whose slope is the field. In a polar (001) fluorite that line is fitted with a tail from each face, which falls to 31% a plane, so its field is the one that the middle would have without the faces' distortions. The values with HSE06's edges are r²SCAN+rVV10's, moved by HSE06's shift of the edge in the film's bulk, so for one bulk their changes are r²SCAN+rVV10's own. These ideal interfaces miss our marks against measured ones, which are rough, oxidised and full of defects. Our 52 barriers with HSE06's edges are a mean of 0.6 eV (28%) off, counting three that we couldn't calculate as wholly wrong, and their changes between electrodes 0.47 eV (94%), with 71% of signs right. In GaN the Fermi level always came out too near the valence band, by up to 1.2 eV. In our own tests, HSE06 in the whole stack differed from its edges alone by a mean of 0.15 eV, and by up to 0.7 (25%). An electrode twice as thick moved two stacks' barriers by up to 0.07 eV (3%), and Quantum ESPRESSO matched VASP's PBEsol barriers to a mean of 0.01 eV (under 1%). Faces of nearly the same energy can have very different barriers, and the search can miss a lower one. Between HfO₂, Hf₀.₅Zr₀.₅O₂ and ZrO₂ on one electrode, beyond the usual shift between those films, 30% of the barriers differed by over 0.25 eV (14% of their mean), and the worst by 2.5 eV, which can reverse the change on switching. So such a difference may come from the face that was found, and not from the film or electrode."], "members": [{"member": "HfO₂", "note": "Its cell has 79 Å², with an electrode strained by up to 3%.", "HSE06's edges on r²SCAN+rVV10's line-up": 2.59}, {"member": "Hf₀.₅Zr₀.₅O₂", "note": "Its cell has 79 Å², with an electrode strained by up to 3%. The film is reconstructed at the face that the polarisation points towards, which can move a barrier by several tenths of an eV. It has doubts on a distorted electrode, a barrier that electrons in the film probably pin and a band edge that may pin a lower method.", "HSE06's edges on r²SCAN+rVV10's line-up": 0.78}]}, {"quantity": "the electron barrier at the top electrode, with the polarisation pointing towards it, in eV", "methods_and_checks": ["Each is a shorted, periodic stack at 0 K, relaxed in r²SCAN+rVV10 in VASP from one domain, with interfaces that the learned potential PET-MAD proposed. The other methods are single points on that structure. The electrodes are strained onto the film, by amounts and in cells that can differ between members. An alloy is one ordered arrangement. A stack with an electrode of pure Fe, Co or Ni has collinear spin, and any other has no spin, even if it's magnetic. A barrier is the distance from the Fermi level to the film's band edge, extrapolated to its outermost cations along the straight line of the electrostatic potential at its middle's atoms, whose slope is the field. In a polar (001) fluorite that line is fitted with a tail from each face, which falls to 31% a plane, so its field is the one that the middle would have without the faces' distortions. These ideal interfaces miss our marks against measured ones, which are rough, oxidised and full of defects. Our 52 barriers with HSE06's edges are a mean of 0.6 eV (28%) off, counting three that we couldn't calculate as wholly wrong, and their changes between electrodes 0.47 eV (94%), with 71% of signs right. In GaN the Fermi level always came out too near the valence band, by up to 1.2 eV. In our own tests, HSE06 in the whole stack differed from its edges alone by a mean of 0.15 eV, and by up to 0.7 (25%). An electrode twice as thick moved two stacks' barriers by up to 0.07 eV (3%), and Quantum ESPRESSO matched VASP's PBEsol barriers to a mean of 0.01 eV (under 1%). Faces of nearly the same energy can have very different barriers, and the search can miss a lower one. Between HfO₂, Hf₀.₅Zr₀.₅O₂ and ZrO₂ on one electrode, beyond the usual shift between those films, 30% of the barriers differed by over 0.25 eV (14% of their mean), and the worst by 2.5 eV, which can reverse the change on switching. So such a difference may come from the face that was found, and not from the film or electrode."], "members": [{"member": "HfO₂", "note": "Its cell has 79 Å², with an electrode strained by up to 3%.", "r²SCAN+rVV10": 2.17, "PBEsol": 1.91, "LDA": 1.85, "RPBE": 2.04, "TASK": 2.63}, {"member": "Hf₀.₅Zr₀.₅O₂", "note": "Its cell has 79 Å², with an electrode strained by up to 3%. The film is reconstructed at the face that the polarisation points towards, which can move a barrier by several tenths of an eV. It has doubts on a distorted electrode, a barrier that electrons in the film probably pin and a band edge that may pin a lower method.", "r²SCAN+rVV10": 0.36, "PBEsol": 0.34, "LDA": 0.33, "RPBE": 0.33, "TASK": 0.44}], "agreement": {"margin": 0.05, "all methods": {"on_each_member's_sign": {"agree": 2, "disagree": 0}, "on_each_pair's_order": {"agree": 1, "disagree": 0}}, "PBEsol against r²SCAN+rVV10": {"on_each_member's_sign": {"agree": 2, "disagree": 0}, "on_each_pair's_order": {"agree": 1, "disagree": 0}, "mean_difference": -0.14, "mean_absolute_difference_as_percent_of_the_mean_size": 11.1, "mean_absolute_difference_in_changes_between_members_as_percent_of_their_mean_size": 13.3}, "LDA against r²SCAN+rVV10": {"on_each_member's_sign": {"agree": 2, "disagree": 0}, "on_each_pair's_order": {"agree": 1, "disagree": 0}, "mean_difference": -0.175, "mean_absolute_difference_as_percent_of_the_mean_size": 13.8, "mean_absolute_difference_in_changes_between_members_as_percent_of_their_mean_size": 16.0}, "RPBE against r²SCAN+rVV10": {"on_each_member's_sign": {"agree": 2, "disagree": 0}, "on_each_pair's_order": {"agree": 1, "disagree": 0}, "mean_difference": -0.08, "mean_absolute_difference_as_percent_of_the_mean_size": 6.3, "mean_absolute_difference_in_changes_between_members_as_percent_of_their_mean_size": 5.5}, "TASK against r²SCAN+rVV10": {"on_each_member's_sign": {"agree": 2, "disagree": 0}, "on_each_pair's_order": {"agree": 1, "disagree": 0}, "mean_difference": 0.27, "mean_absolute_difference_as_percent_of_the_mean_size": 21.3, "mean_absolute_difference_in_changes_between_members_as_percent_of_their_mean_size": 21.0}}}, {"quantity": "the electron barrier at the top electrode, with the polarisation pointing away from it, with HSE06's band edges, in eV", "methods_and_checks": ["Each is a shorted, periodic stack at 0 K, relaxed in r²SCAN+rVV10 in VASP from one domain, with interfaces that the learned potential PET-MAD proposed. The other methods are single points on that structure. The electrodes are strained onto the film, by amounts and in cells that can differ between members. An alloy is one ordered arrangement. A stack with an electrode of pure Fe, Co or Ni has collinear spin, and any other has no spin, even if it's magnetic. A barrier is the distance from the Fermi level to the film's band edge, extrapolated to its outermost cations along the straight line of the electrostatic potential at its middle's atoms, whose slope is the field. In a polar (001) fluorite that line is fitted with a tail from each face, which falls to 31% a plane, so its field is the one that the middle would have without the faces' distortions. The values with HSE06's edges are r²SCAN+rVV10's, moved by HSE06's shift of the edge in the film's bulk, so for one bulk their changes are r²SCAN+rVV10's own. These ideal interfaces miss our marks against measured ones, which are rough, oxidised and full of defects. Our 52 barriers with HSE06's edges are a mean of 0.6 eV (28%) off, counting three that we couldn't calculate as wholly wrong, and their changes between electrodes 0.47 eV (94%), with 71% of signs right. In GaN the Fermi level always came out too near the valence band, by up to 1.2 eV. In our own tests, HSE06 in the whole stack differed from its edges alone by a mean of 0.15 eV, and by up to 0.7 (25%). An electrode twice as thick moved two stacks' barriers by up to 0.07 eV (3%), and Quantum ESPRESSO matched VASP's PBEsol barriers to a mean of 0.01 eV (under 1%). Faces of nearly the same energy can have very different barriers, and the search can miss a lower one. Between HfO₂, Hf₀.₅Zr₀.₅O₂ and ZrO₂ on one electrode, beyond the usual shift between those films, 30% of the barriers differed by over 0.25 eV (14% of their mean), and the worst by 2.5 eV, which can reverse the change on switching. So such a difference may come from the face that was found, and not from the film or electrode."], "members": [{"member": "HfO₂", "note": "Its cell has 79 Å², with an electrode strained by up to 3%.", "HSE06's edges on r²SCAN+rVV10's line-up": 1.75}, {"member": "Hf₀.₅Zr₀.₅O₂", "note": "Its cell has 79 Å², with an electrode strained by up to 3%. The film is reconstructed at the face that the polarisation points towards, which can move a barrier by several tenths of an eV. It has doubts on a distorted electrode, a barrier that electrons in the film probably pin and a band edge that may pin a lower method.", "HSE06's edges on r²SCAN+rVV10's line-up": 1.37}]}, {"quantity": "the electron barrier at the top electrode, with the polarisation pointing away from it, in eV", "methods_and_checks": ["Each is a shorted, periodic stack at 0 K, relaxed in r²SCAN+rVV10 in VASP from one domain, with interfaces that the learned potential PET-MAD proposed. The other methods are single points on that structure. The electrodes are strained onto the film, by amounts and in cells that can differ between members. An alloy is one ordered arrangement. A stack with an electrode of pure Fe, Co or Ni has collinear spin, and any other has no spin, even if it's magnetic. A barrier is the distance from the Fermi level to the film's band edge, extrapolated to its outermost cations along the straight line of the electrostatic potential at its middle's atoms, whose slope is the field. In a polar (001) fluorite that line is fitted with a tail from each face, which falls to 31% a plane, so its field is the one that the middle would have without the faces' distortions. These ideal interfaces miss our marks against measured ones, which are rough, oxidised and full of defects. Our 52 barriers with HSE06's edges are a mean of 0.6 eV (28%) off, counting three that we couldn't calculate as wholly wrong, and their changes between electrodes 0.47 eV (94%), with 71% of signs right. In GaN the Fermi level always came out too near the valence band, by up to 1.2 eV. In our own tests, HSE06 in the whole stack differed from its edges alone by a mean of 0.15 eV, and by up to 0.7 (25%). An electrode twice as thick moved two stacks' barriers by up to 0.07 eV (3%), and Quantum ESPRESSO matched VASP's PBEsol barriers to a mean of 0.01 eV (under 1%). Faces of nearly the same energy can have very different barriers, and the search can miss a lower one. Between HfO₂, Hf₀.₅Zr₀.₅O₂ and ZrO₂ on one electrode, beyond the usual shift between those films, 30% of the barriers differed by over 0.25 eV (14% of their mean), and the worst by 2.5 eV, which can reverse the change on switching. So such a difference may come from the face that was found, and not from the film or electrode."], "members": [{"member": "HfO₂", "note": "Its cell has 79 Å², with an electrode strained by up to 3%.", "r²SCAN+rVV10": 1.32, "PBEsol": 1.1, "LDA": 1.04, "RPBE": 1.22, "TASK": 1.73}, {"member": "Hf₀.₅Zr₀.₅O₂", "note": "Its cell has 79 Å², with an electrode strained by up to 3%. The film is reconstructed at the face that the polarisation points towards, which can move a barrier by several tenths of an eV. It has doubts on a distorted electrode, a barrier that electrons in the film probably pin and a band edge that may pin a lower method.", "r²SCAN+rVV10": 0.95, "PBEsol": 0.76, "LDA": 0.74, "RPBE": 0.82, "TASK": 1.18}], "agreement": {"margin": 0.05, "all methods": {"on_each_member's_sign": {"agree": 2, "disagree": 0}, "on_each_pair's_order": {"agree": 1, "disagree": 0}}, "PBEsol against r²SCAN+rVV10": {"on_each_member's_sign": {"agree": 2, "disagree": 0}, "on_each_pair's_order": {"agree": 1, "disagree": 0}, "mean_difference": -0.205, "mean_absolute_difference_as_percent_of_the_mean_size": 18.1, "mean_absolute_difference_in_changes_between_members_as_percent_of_their_mean_size": 8.1}, "LDA against r²SCAN+rVV10": {"on_each_member's_sign": {"agree": 2, "disagree": 0}, "on_each_pair's_order": {"agree": 1, "disagree": 0}, "mean_difference": -0.245, "mean_absolute_difference_as_percent_of_the_mean_size": 21.6, "mean_absolute_difference_in_changes_between_members_as_percent_of_their_mean_size": 18.9}, "RPBE against r²SCAN+rVV10": {"on_each_member's_sign": {"agree": 2, "disagree": 0}, "on_each_pair's_order": {"agree": 1, "disagree": 0}, "mean_difference": -0.115, "mean_absolute_difference_as_percent_of_the_mean_size": 10.1, "mean_absolute_difference_in_changes_between_members_as_percent_of_their_mean_size": 8.1}, "TASK against r²SCAN+rVV10": {"on_each_member's_sign": {"agree": 2, "disagree": 0}, "on_each_pair's_order": {"agree": 1, "disagree": 0}, "mean_difference": 0.32, "mean_absolute_difference_as_percent_of_the_mean_size": 28.2, "mean_absolute_difference_in_changes_between_members_as_percent_of_their_mean_size": 48.6}}}, {"quantity": "the upward polarisation in the film's middle, as a share of the bulk's at the same strain, after relaxing from the upward state", "methods_and_checks": ["Each is a shorted, periodic stack at 0 K, relaxed in r²SCAN+rVV10 in VASP from one domain, with interfaces that the learned potential PET-MAD proposed. The other methods are single points on that structure. The electrodes are strained onto the film, by amounts and in cells that can differ between members. An alloy is one ordered arrangement. A stack with an electrode of pure Fe, Co or Ni has collinear spin, and any other has no spin, even if it's magnetic. The barriers' changes on switching also miss our mark. Eight are a mean of 0.7 eV (130%) from measured ones, which is worse than guessing no change. SrRuO₃'s screening length on BaTiO₃ is 2.1 and 3.4 times two measured ones. An electrode twice as thick moved two stacks' changes by 0.05 eV (14 and 10%). Faces of nearly the same energy can have very different barriers, and the search can miss a lower one. Between HfO₂, Hf₀.₅Zr₀.₅O₂ and ZrO₂ on one electrode, beyond the usual shift between those films, 30% of the barriers differed by over 0.25 eV (14% of their mean), and the worst by 2.5 eV, which can reverse the change on switching. So such a difference may come from the face that was found, and not from the film or electrode."], "members": [{"member": "HfO₂", "note": "Its cell has 79 Å², with an electrode strained by up to 3%.", "r²SCAN+rVV10": 1.11}, {"member": "Hf₀.₅Zr₀.₅O₂", "note": "Its cell has 79 Å², with an electrode strained by up to 3%. The film is reconstructed at the face that the polarisation points towards, which can move a barrier by several tenths of an eV. It has doubts on a distorted electrode, a barrier that electrons in the film probably pin and a band edge that may pin a lower method.", "r²SCAN+rVV10": 0.88}]}, {"quantity": "the top electrode's electron barrier with the polarisation pointing away from it, less that with it pointing towards it, in eV", "methods_and_checks": ["Each is a shorted, periodic stack at 0 K, relaxed in r²SCAN+rVV10 in VASP from one domain, with interfaces that the learned potential PET-MAD proposed. The other methods are single points on that structure. The electrodes are strained onto the film, by amounts and in cells that can differ between members. An alloy is one ordered arrangement. A stack with an electrode of pure Fe, Co or Ni has collinear spin, and any other has no spin, even if it's magnetic. A barrier is the distance from the Fermi level to the film's band edge, extrapolated to its outermost cations along the straight line of the electrostatic potential at its middle's atoms, whose slope is the field. In a polar (001) fluorite that line is fitted with a tail from each face, which falls to 31% a plane, so its field is the one that the middle would have without the faces' distortions. A cubic electrode on a perovskite starts from one registry in both polarities, and otherwise each polarity has its own lowest interfaces. A change in their bonding can outweigh the imperfect screening, and reverse the sign. The barriers' changes on switching also miss our mark. Eight are a mean of 0.7 eV (130%) from measured ones, which is worse than guessing no change. SrRuO₃'s screening length on BaTiO₃ is 2.1 and 3.4 times two measured ones. An electrode twice as thick moved two stacks' changes by 0.05 eV (14 and 10%). Faces of nearly the same energy can have very different barriers, and the search can miss a lower one. Between HfO₂, Hf₀.₅Zr₀.₅O₂ and ZrO₂ on one electrode, beyond the usual shift between those films, 30% of the barriers differed by over 0.25 eV (14% of their mean), and the worst by 2.5 eV, which can reverse the change on switching. So such a difference may come from the face that was found, and not from the film or electrode."], "members": [{"member": "HfO₂", "note": "Its cell has 79 Å², with an electrode strained by up to 3%.", "r²SCAN+rVV10": -0.85, "PBEsol": -0.81, "LDA": -0.81, "RPBE": -0.83, "TASK": -0.9}, {"member": "Hf₀.₅Zr₀.₅O₂", "note": "Its cell has 79 Å², with an electrode strained by up to 3%. The film is reconstructed at the face that the polarisation points towards, which can move a barrier by several tenths of an eV. It has doubts on a distorted electrode, a barrier that electrons in the film probably pin and a band edge that may pin a lower method.", "r²SCAN+rVV10": 0.59, "PBEsol": 0.43, "LDA": 0.41, "RPBE": 0.49, "TASK": 0.73}], "agreement": {"margin": 0.05, "all methods": {"on_each_member's_sign": {"agree": 2, "disagree": 0}, "on_each_pair's_order": {"agree": 1, "disagree": 0}}, "PBEsol against r²SCAN+rVV10": {"on_each_member's_sign": {"agree": 2, "disagree": 0}, "on_each_pair's_order": {"agree": 1, "disagree": 0}, "mean_difference": -0.06, "mean_absolute_difference_as_percent_of_the_mean_size": 13.9, "mean_absolute_difference_in_changes_between_members_as_percent_of_their_mean_size": 13.9}, "LDA against r²SCAN+rVV10": {"on_each_member's_sign": {"agree": 2, "disagree": 0}, "on_each_pair's_order": {"agree": 1, "disagree": 0}, "mean_difference": -0.07, "mean_absolute_difference_as_percent_of_the_mean_size": 15.3, "mean_absolute_difference_in_changes_between_members_as_percent_of_their_mean_size": 15.3}, "RPBE against r²SCAN+rVV10": {"on_each_member's_sign": {"agree": 2, "disagree": 0}, "on_each_pair's_order": {"agree": 1, "disagree": 0}, "mean_difference": -0.04, "mean_absolute_difference_as_percent_of_the_mean_size": 8.3, "mean_absolute_difference_in_changes_between_members_as_percent_of_their_mean_size": 8.3}, "TASK against r²SCAN+rVV10": {"on_each_member's_sign": {"agree": 2, "disagree": 0}, "on_each_pair's_order": {"agree": 1, "disagree": 0}, "mean_difference": 0.045, "mean_absolute_difference_as_percent_of_the_mean_size": 13.2, "mean_absolute_difference_in_changes_between_members_as_percent_of_their_mean_size": 13.2}}}, {"quantity": "the top electrode's effective screening length, in Å", "methods_and_checks": ["Each is a shorted, periodic stack at 0 K, relaxed in r²SCAN+rVV10 in VASP from one domain, with interfaces that the learned potential PET-MAD proposed. The other methods are single points on that structure. The electrodes are strained onto the film, by amounts and in cells that can differ between members. An alloy is one ordered arrangement. A stack with an electrode of pure Fe, Co or Ni has collinear spin, and any other has no spin, even if it's magnetic. A barrier is the distance from the Fermi level to the film's band edge, extrapolated to its outermost cations along the straight line of the electrostatic potential at its middle's atoms, whose slope is the field. In a polar (001) fluorite that line is fitted with a tail from each face, which falls to 31% a plane, so its field is the one that the middle would have without the faces' distortions. The effective screening length is ε₀ times the barrier's change on switching, over the displacement field's. A cubic electrode on a perovskite starts from one registry in both polarities, and otherwise each polarity has its own lowest interfaces. A change in their bonding can outweigh the imperfect screening, and reverse the sign. The barriers' changes on switching also miss our mark. Eight are a mean of 0.7 eV (130%) from measured ones, which is worse than guessing no change. SrRuO₃'s screening length on BaTiO₃ is 2.1 and 3.4 times two measured ones. An electrode twice as thick moved two stacks' changes by 0.05 eV (14 and 10%). Faces of nearly the same energy can have very different barriers, and the search can miss a lower one. Between HfO₂, Hf₀.₅Zr₀.₅O₂ and ZrO₂ on one electrode, beyond the usual shift between those films, 30% of the barriers differed by over 0.25 eV (14% of their mean), and the worst by 2.5 eV, which can reverse the change on switching. So such a difference may come from the face that was found, and not from the film or electrode."], "members": [{"member": "HfO₂", "note": "Its cell has 79 Å², with an electrode strained by up to 3%.", "r²SCAN+rVV10": -0.059}, {"member": "Hf₀.₅Zr₀.₅O₂", "note": "Its cell has 79 Å², with an electrode strained by up to 3%. The film is reconstructed at the face that the polarisation points towards, which can move a barrier by several tenths of an eV. It has doubts on a distorted electrode, a barrier that electrons in the film probably pin and a band edge that may pin a lower method.", "r²SCAN+rVV10": 0.056}]}, {"quantity": "the field along the polarisation, in MV/cm", "methods_and_checks": ["Each is a shorted, periodic stack at 0 K, relaxed in r²SCAN+rVV10 in VASP from one domain, with interfaces that the learned potential PET-MAD proposed. The other methods are single points on that structure. The electrodes are strained onto the film, by amounts and in cells that can differ between members. An alloy is one ordered arrangement. A stack with an electrode of pure Fe, Co or Ni has collinear spin, and any other has no spin, even if it's magnetic. A barrier is the distance from the Fermi level to the film's band edge, extrapolated to its outermost cations along the straight line of the electrostatic potential at its middle's atoms, whose slope is the field. In a polar (001) fluorite that line is fitted with a tail from each face, which falls to 31% a plane, so its field is the one that the middle would have without the faces' distortions. A cubic electrode on a perovskite starts from one registry in both polarities, and otherwise each polarity has its own lowest interfaces. A change in their bonding can outweigh the imperfect screening, and reverse the sign. The barriers' changes on switching also miss our mark. Eight are a mean of 0.7 eV (130%) from measured ones, which is worse than guessing no change. SrRuO₃'s screening length on BaTiO₃ is 2.1 and 3.4 times two measured ones. An electrode twice as thick moved two stacks' changes by 0.05 eV (14 and 10%). Faces of nearly the same energy can have very different barriers, and the search can miss a lower one. Between HfO₂, Hf₀.₅Zr₀.₅O₂ and ZrO₂ on one electrode, beyond the usual shift between those films, 30% of the barriers differed by over 0.25 eV (14% of their mean), and the worst by 2.5 eV, which can reverse the change on switching. So such a difference may come from the face that was found, and not from the film or electrode."], "members": [{"member": "HfO₂", "note": "Its cell has 79 Å², with an electrode strained by up to 3%.", "r²SCAN+rVV10": 4.84, "PBEsol": 4.64, "LDA": 4.65, "RPBE": 4.72, "TASK": 5.15}, {"member": "Hf₀.₅Zr₀.₅O₂", "note": "Its cell has 79 Å², with an electrode strained by up to 3%. The film is reconstructed at the face that the polarisation points towards, which can move a barrier by several tenths of an eV. It has doubts on a distorted electrode, a barrier that electrons in the film probably pin and a band edge that may pin a lower method.", "r²SCAN+rVV10": -3.35, "PBEsol": -2.44, "LDA": -2.33, "RPBE": -2.79, "TASK": -4.17}], "agreement": {"margin": 0.3, "all methods": {"on_each_member's_sign": {"agree": 2, "disagree": 0}, "on_each_pair's_order": {"agree": 1, "disagree": 0}}, "PBEsol against r²SCAN+rVV10": {"on_each_member's_sign": {"agree": 2, "disagree": 0}, "on_each_pair's_order": {"agree": 1, "disagree": 0}, "mean_difference": 0.355, "mean_absolute_difference_as_percent_of_the_mean_size": 13.6, "mean_absolute_difference_in_changes_between_members_as_percent_of_their_mean_size": 13.6}, "LDA against r²SCAN+rVV10": {"on_each_member's_sign": {"agree": 2, "disagree": 0}, "on_each_pair's_order": {"agree": 1, "disagree": 0}, "mean_difference": 0.415, "mean_absolute_difference_as_percent_of_the_mean_size": 14.8, "mean_absolute_difference_in_changes_between_members_as_percent_of_their_mean_size": 14.8}, "RPBE against r²SCAN+rVV10": {"on_each_member's_sign": {"agree": 2, "disagree": 0}, "on_each_pair's_order": {"agree": 1, "disagree": 0}, "mean_difference": 0.22, "mean_absolute_difference_as_percent_of_the_mean_size": 8.3, "mean_absolute_difference_in_changes_between_members_as_percent_of_their_mean_size": 8.3}, "TASK against r²SCAN+rVV10": {"on_each_member's_sign": {"agree": 2, "disagree": 0}, "on_each_pair's_order": {"agree": 1, "disagree": 0}, "mean_difference": -0.255, "mean_absolute_difference_as_percent_of_the_mean_size": 13.8, "mean_absolute_difference_in_changes_between_members_as_percent_of_their_mean_size": 13.8}}}]}